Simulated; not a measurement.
{"formula": "Sr2SeO5", "space_group": "I4mm", "property": "infrared spectrum", "method": {"name": "r²SCAN, from the harmonic vibrations at Γ and the Born charges", "program": "dft", "known_error": "In our tests of r²SCAN on 200 measured infrared and Raman lines of 41 crystals, half of the frequencies were within 1.6% and nine in ten within 7%, soft ones worst, but no intensity was compared with a measurement."}, "notes": ["Only a few kinds of bond are examined in naming a mode's motion, so it may also stretch others.", "The lines are at their harmonic, transverse frequencies. Stability away from Γ wasn't calculated. Intensities are areas, averaged over directions and for a mole of the formula as it's written. A relative one has the largest as 100, and is null where symmetry forbids the line. Brackets give the direction of the field that is absorbed. Only the main shares of the kinetic energy are given.", "The remaining notes are on the crystal's structure and ground state.", "The gap in r²SCAN is typically 20 to 30% too narrow, by our tests."], "caution": "Some of these results are doubtful; see the notes after them.", "structure": {"cell": {"a": 5.742, "c": 7.209}, "sites": [["Sr", "4b", 0, 0.5, 0], ["Se", "2a", 0, 0, 0.2314], ["O", "2a", 0, 0, 0.0017], ["O", "8c", 0.2128, 0.2128, 0.2826]], "relaxed_in": "r²SCAN", "starting_structure": "a calculated one from the Alexandria database"}, "values": {"infrared_active_lines": 10, "strongest_line_cm-1": 493, "its_intensity_km_per_mol": 1265, "total_intensity_km_per_mol": 3408, "highest_polar_longitudinal_frequency_cm-1": 881, "lines": [{"frequency_cm-1": 39, "symmetry": "B2", "relative_intensity": null, "raman_active": true, "kinetic_energy": "O 100%", "motion": "bends SeO₅ groups"}, {"frequency_cm-1": 63, "symmetry": "E (⊥ c)", "relative_intensity": 14, "raman_active": true, "kinetic_energy": "O 78%, Sr 20%", "motion": "turns SeO₅ groups"}, {"frequency_cm-1": 129, "symmetry": "E (⊥ c)", "relative_intensity": 0, "raman_active": true, "kinetic_energy": "Sr 80%, O 19%"}, {"frequency_cm-1": 147, "symmetry": "A1 (∥ c)", "relative_intensity": 22, "raman_active": true, "kinetic_energy": "Sr 48%, Se 27%, O 25%"}, {"frequency_cm-1": 161, "symmetry": "B1", "relative_intensity": null, "raman_active": true, "kinetic_energy": "Sr 100%"}, {"frequency_cm-1": 164, "symmetry": "A2", "relative_intensity": null, "raman_active": false, "kinetic_energy": "O 100%", "motion": "turns SeO₅ groups"}, {"frequency_cm-1": 166, "symmetry": "E (⊥ c)", "relative_intensity": 30, "raman_active": true, "kinetic_energy": "Sr 47%, O 30%, Se 23%"}, {"frequency_cm-1": 394, "symmetry": "E (⊥ c)", "relative_intensity": 0, "raman_active": true, "kinetic_energy": "O 97%", "motion": "bends SeO₅ groups"}, {"frequency_cm-1": 421, "symmetry": "A1 (∥ c)", "relative_intensity": 22, "raman_active": true, "kinetic_energy": "O 71%, Se 29%", "motion": "bends SeO₅ groups"}, {"frequency_cm-1": 493, "symmetry": "E (⊥ c)", "relative_intensity": 100, "raman_active": true, "kinetic_energy": "O 66%, Se 34%", "motion": "bends SeO₅ groups"}, {"frequency_cm-1": 572, "symmetry": "B1", "relative_intensity": null, "raman_active": true, "kinetic_energy": "O 100%", "motion": "bends SeO₅ groups"}, {"frequency_cm-1": 576, "symmetry": "B2", "relative_intensity": null, "raman_active": true, "kinetic_energy": "O 100%", "motion": "stretches Se–O antisymmetrically"}, {"frequency_cm-1": 663, "symmetry": "E (⊥ c)", "relative_intensity": 51, "raman_active": true, "kinetic_energy": "O 87%", "motion": "stretches Se–O antisymmetrically"}, {"frequency_cm-1": 690, "symmetry": "A1 (∥ c)", "relative_intensity": 11, "raman_active": true, "kinetic_energy": "O 95%", "motion": "stretches Se–O"}, {"frequency_cm-1": 857, "symmetry": "A1 (∥ c)", "relative_intensity": 19, "raman_active": true, "kinetic_energy": "O 85%, Se 15%", "motion": "stretches Se–O"}]}, "ground_state": {"method": "r²SCAN", "program": "dft", "energy_above_hull_meV_per_atom": 89, "magnetic_order": "none"}, "notes_on_the_results": {"notes": ["By symmetry, the optical modes are 2B1 + 2B2, seen in Raman spectra alone; 4A1 + 6E, seen in both Raman and infrared spectra; and A2, seen in neither.", "The Born charges, as means over directions and each element's atoms, are 2.45 for Sr, 3.37 for Se and −1.66 for O. A line's dipole needn't follow from the mean Born charges, since their principal values run from 2.51 to 3.80 for Se and from −2.01 to −1.31 for O.", "In this method a strain lowers the structure's energy, so it is mechanically unstable, and these values are for it undistorted."]}, "run_times": {"this_property": ["r²SCAN DFPT Γ-point phonons, permittivity and Born charges with their ground state (8 atoms, 5×5×5 k-mesh, further k-points of its own for the field's response): 21 s on 16 vCPUs (Intel Xeon)."]}}